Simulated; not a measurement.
{"formula": "Ba2GeO4", "space_group": "Pnma", "property": "orbital make-up of the electronic states", "method": {"name": "r²SCAN, with Löwdin's projections of the states", "program": "our DFT code", "known_error": "In our tests on 61 crystals, our DFT code and VASP agreed within 0.05 eV on a centre and 1 point on a share nine times in ten, but another choice of orbitals often changes a share by 10 to 60% of itself, and typically moves a centre by 0.1 eV, or by 0.3 for an early metal's d and 0.7 for a metal's p."}, "notes": ["Our DFT code projects the states on free atoms' orbitals, made orthogonal by Löwdin's method, and our own script averages over energy, so counts and shares are approximate.", "A shell's centre is the mean energy of the middle 80% of its filled states, over all its element's atoms, and its marks are the means around their 10% and 90% points. Its count includes its share of the bonds, so a formally empty shell has one too.", "What a shell has below the lowest energy that is counted, as in the 2s bands of N, O and F, is left out, so its count can be short.", "Energies are from the valence-band top, and states are counted down to −12 eV, or −17 for Ba 5p and Ge 4s. A shell may have gaps between its marks, so its centre is a mean and needn't be a level. Weight in a distant band can pull a mark far out, and the centre too.", "The shares of the highest filled and the lowest empty state are means over any states that are degenerate with them. Those within 0.3 eV can differ, since a flatter band nearby can outweigh that state.", "The empty d shell of Ba is projected on for the shares, and not for the counts.", "The d shell of Ba is wide enough to take in part of the neighbours' states, so its weight in the filled states can be too high.", "These states are calculated without spin–orbit coupling, which would split Ba 5p.", "The remaining notes are on the crystal's structure and ground state.", "The gap in r²SCAN is typically 20 to 30% too narrow, by our tests."], "caution": "Some of these results are doubtful; see the notes after them.", "structure": {"cell": {"a": 12.64, "b": 7.823, "c": 5.587}, "sites": [["Ba", "4a", 0, 0, 0], ["Ba", "4c", 0.2154, 0.25, 0.4849], ["Ge", "4c", 0.3997, 0.25, 0.9343], ["O", "4c", 0.0299, 0.25, 0.6899], ["O", "4c", 0.4065, 0.25, 0.2483], ["O", "8d", 0.1647, 0.5687, 0.311]], "relaxed_in": "r²SCAN", "starting_structure": "a calculated one from the Materials Project"}, "values": {"filled_shells": {"Ba 5p": {"electrons_per_atom": 5.9, "centre_eV": -10.42, "lower_mark_eV": -10.8, "upper_mark_eV": -9.5}, "Ge 4s": {"electrons_per_atom": 0.5, "centre_eV": -5.79, "lower_mark_eV": -6.7, "upper_mark_eV": -5.7}, "Ge 4p": {"electrons_per_atom": 1.0, "centre_eV": -2.98, "lower_mark_eV": -3.7, "upper_mark_eV": -2.4}, "O 2p": {"electrons_per_atom": 5.2, "centre_eV": -1.39, "lower_mark_eV": -4.0, "upper_mark_eV": -0.4}}, "shares_within_0.3_eV_of_the_valence_band_top_percent": {"O 2p": 94, "Ba 5d": 2, "the rest": 4}, "shares_within_0.3_eV_of_the_conduction_band_bottom_percent": {"Ba 5d": 32, "O 2p": 6, "Ge 4s": 3, "the rest": 59}, "shares_of_the_highest_filled_state_percent": {"O 2p": 95, "the rest": 5}, "shares_of_the_lowest_empty_state_percent": {"Ba 5d": 27, "O 2p": 4, "Ge 4s": 3, "the rest": 66}}, "ground_state": {"method": "r²SCAN", "program": "our DFT code", "energy_above_hull_meV_per_atom": 72, "magnetic_order": "none"}, "notes_on_the_results": {"notes": ["The highest energy at which Ba 5p holds most of the states is −9.97 eV, and the next band begins 4.00 eV above that.", "The rest of the states lies in shells that aren't named, such as most elements' outer s, or in no orbital, as between the atoms. At the conduction-band bottom it is so large that the named shells are a poor description. Most metals' empty p shells aren't projected on, so their neighbours' counts and shares take in part of that weight.", "The remaining notes are on the crystal's structure and ground state.", "The crystal lies 72 meV per atom above another structure of this formula, one from the Materials Project in space group P2_1/c."]}, "run_times": {"this_property": ["Our DFT code, r²SCAN single point with density of states, 2 runs (28 atoms, 60 k-points, 350-point k-mesh for the density of states): 59 to 70 s each on 16 vCPUs (AMD EPYC).", "Of these, the runs added for the analysis of the shells (methods run: r²SCAN) used 16 vCPU-minutes.", "Of these, the runs added for the analysis of the band edges (methods run: r²SCAN) used 19 vCPU-minutes.", "A calculation may also rest on runs that weren't added for it."]}}